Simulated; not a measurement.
{"formula": "Sc3Ga5", "space_group": "Cmcm", "property": "optical response and colour of a metal", "method": {"name": "r²SCAN", "program": "dft", "known_error": "In our tests on 21 metals, its reflectance near 633 nm missed the measured one by 4 percentage points in the median, but by 19 to 28 in copper, TiN and AuAl₂, and in an earlier test by 38 in VN."}, "notes": ["The spectrum is that of independent particles, without local fields or spin–orbit coupling. The free electrons' damping isn't calculated, but taken as 0.1 eV. The transitions between bands are smeared by 0.1 eV, and their lifetimes, which would smooth peaks and dips, are left out.", "A reflectance is a flat surface's at normal incidence, and the colour is that of its mirror reflection in daylight. They and ε are means over polarisations. The film is free-standing and has that mean ε, and the sunlight is AM1.5G. The sphere is far smaller than the wavelength, and a value for a range is a mean over photon energy.", "The lowest plasmon is taken as the first energy at which ε₁ rises through zero with an ε₂ under 2, or under 5 if that zero is sharp. The strongest peak of energy loss can lie far higher. Over 8 eV ε₁ often grazes zero, so the plasmon can be many eV wide, and another zero could have counted. Its energy hasn't been tested against measurement."], "structure": {"cell": {"a": 8.763, "b": 7.154, "c": 9.206}, "sites": [["Sc", "4c", 0, 0.1364, 0.25], ["Sc", "8e", 0.2994, 0, 0], ["Ga", "4c", 0, 0.5172, 0.25], ["Ga", "8f", 0, 0.185, 0.5506], ["Ga", "8g", 0.2119, 0.7965, 0.25]], "relaxed_in": "r²SCAN", "starting_structure": "a calculated one from the Alexandria database"}, "values": {"unscreened_plasma_energy_of_free_electrons_eV": 3.55, "least_unscreened_plasma_energy_over_polarisations_eV": 3.01, "polarisation_of_plasmon_and_onset": "along c", "lowest_plasmon_eV": 14.4, "interband_onset_eV": null, "reflectance_percent": {"450 nm": 50, "550 nm": 53, "633 nm": 54, "650 nm": 55}, "permittivity_at_633_nm": {"ε1": -1.2, "ε2": 19}, "interband_ε2": {"0.5 eV": 82, "0.75 eV": 52, "1 eV": 43, "1.25 eV": 32, "1.5 eV": 22, "2 eV": 18, "3 eV": 13, "5 eV": 12}, "plasmonic_quality_−ε1/ε2_at_633_nm": 0.06, "colour_CIELAB": {"L*": 78, "a*": -1, "b*": 2, "C*": 2}, "sunlight_absorbed_by_an_opaque_piece_percent": 40, "daylight_through_a_10_nm_film_percent": 24, "width_of_hyperbolic_range_eV": 0.0, "absorption_of_a_small_sphere_in_water_um2_per_um3": {"400 to 700 nm": 16, "700 to 1350 nm": 5.3}, "mean_interband_ε2_from_800_to_2500_nm": 43}, "ground_state": {"method": "r²SCAN", "program": "dft", "energy_above_hull_meV_per_atom": 0, "magnetic_order": "none"}, "notes_on_the_results": {"notes": ["The free electrons' plasma energy is 3.55 eV (3.7 along a, 3.0 along b and 3.8 along c). The plasmon is given for light polarised along c, where the crystal conducts best. That polarisation's ε₁ first rises through zero at 1.50 eV, but with an ε₂ of 17 that is too damped to count as a plasmon. The lowest zero that is sharp, or has little loss, is the plasmon at 14.40 eV.", "For light polarised along c, the ε₂ of the transitions between bands is already over 1 at 0.3 eV, the lowest energy that is looked at, so no onset is given. A clear window, in which it stays under 1 just above the plasmon, is looked for only where the plasmon lies under 5 eV.", "At 633 nm, by axis, ε is −3.5 + 18i along a, −3.0 + 18i along b and 3.0 + 20i along c. Depending on the polarisation, it reflects 56% along a, 56% along b and 51% along c, a contrast of 5 points.", "The absorption of a small sphere of it in water has no strong, clear peak between 0.5 and 5 eV, but rises to 44 μm² per μm³ by 5 eV. The sphere's plasmon needs ε₁ near −3.5 and a small ε₂.", "From 1.50 eV to 2.79 eV, ε₁ is negative for one polarisation and positive for another, and that is the widest of several such stretches. But to count as hyperbolic it has to be larger in size than ε₂ in both, and no such range is 0.05 eV wide. Within that stretch it comes nearest at 1.68 eV, where ε is −7.0 + 19i along a, −8.5 + 23i along b and 4.6 + 19i along c."]}, "run_times": {"this_property": ["r²SCAN single point with independent-particle optics (16 atoms, 216 k-points, 215 bands, k·p interpolation between the k-points): 4.2 min on 4 vCPUs (AMD EPYC)."]}}